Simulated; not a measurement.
{"formula": "LaRh3Si2", "space_group": "Imma", "property": "vacancy", "of": {"defect": "Rh vacancy", "site": ["Rh", "4c", 0.25, 0.25, 0.25], "charge": 0}, "method": {"name": "r²SCAN supercell, relaxed in a fixed cell", "program": "our DFT code", "known_error": "In 25 pure metals the vacancy's energy was 0.3 eV from the measured one on average and up to 1.1 eV off; no alloy or metallic compound was checked, and of magnetic compounds only two oxides, whose O vacancies were 0.3 and 0.9 eV too high."}, "notes": ["It is in a supercell of 60 atoms that repeats every 9.8 Å.", "In the compound the chemical potential of Rh is at most its element's, and wherever it is lower, the vacancy costs less by as much.", "An element's sites are numbered in the order in which the structure lists them."], "structure": {"cell": {"a": 7.143, "b": 9.804, "c": 5.628}, "sites": [["La", "4e", 0, 0.25, 0.7096], ["Rh", "4c", 0.25, 0.25, 0.25], ["Rh", "8f", 0.2837, 0, 0], ["Si", "8h", 0, 0.0776, 0.1975]], "relaxed_in": "r²SCAN", "starting_structure": "a calculated one from the Materials Project"}, "values": {"formation_energy_with_its_atom_put_in_its_element_eV": 2.44, "the_same_with_no_atom_moved_eV": 2.57, "element_as": "fcc Rh (space group Fm-3m)", "change_of_net_moment_muB": 0.0}, "ground_state": {"method": "r²SCAN", "program": "our DFT code", "energy_above_hull_meV_per_atom": 0, "magnetic_order": "none"}, "notes_on_the_results": {"notes": ["Of the sites that DFT relaxed, the cheapest is Rh1.", "Relaxing moves the nearest atoms: 4 Si by 0.01 Å outwards; 4 Rh by 0.03 Å inwards.", "A learned potential (PET-OMat) gave DFT its first guesses, and found no other low minimum by pushing the atoms around this vacancy. Also relaxed: Rh2, 0.51 eV higher (its largest move is Si's 0.15 Å). That comparison is only on the relaxation's coarser k-points.", "The remaining notes are on the crystal's structure and ground state.", "An estimate puts this formula's other structure higher. It rests on a stored DFT result in ABINIT's r²SCAN, shifted by a fit to the scale of our DFT code's r²SCAN. Only the shift depends on a structure that a learned potential relaxed."]}, "run_times": {"this_property": ["The learned potential PET-OMat, relaxations of a supercell with a vacancy (59 atoms, 2 defect positions): 40 s on 16 vCPUs (AMD EPYC).", "Our DFT code, r²SCAN relaxation in a fixed cell, 3 runs (18 k-points): from 28 s (60 atoms, 4 steps) to 75 s (59 atoms, 6 steps) on 16 vCPUs (AMD EPYC), summing to 2.4 min.", "Our DFT code, r²SCAN single point, 8 runs: from 22 s (12 atoms, 800 k-points) to 1.8 min (59 atoms, 160 k-points) on 16 vCPUs (AMD EPYC), summing to 7.2 min.", "Our DFT code, r²SCAN single point (12 atoms, 90 k-points): 22 s on 4 vCPUs (AMD EPYC).", "Together these used 2.7 vCPU-hours.", "Its runs, timed or not, include those on the perfect crystal, but not any shared ones behind its element's energy."]}}